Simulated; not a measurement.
{"material": "amorphous Si₁O₀.₈N₀.₈ on InAs", "family": "amorphous insulators on silicon, germanium and other cubic channels", "design": {"channel": "InAs", "host": "Si", "guest": null, "share": 0.4, "nitrogen": 0.5}, "what": "one periodic stack of amorphous Si₁O₀.₈N₀.₈ and InAs(001), with two interfaces", "formula": "In48As40N62O63Si72", "method": "A stack is periodic, with two abrupt interfaces on InAs(001), and has no native oxide, interlayer, hydrogen or fixed charge. Both of the channel's faces end in In. The insulator has just enough extra anions to take the electrons of the faces' cut bonds. The insulator was melted and quenched between the faces by the learned potential PET-MAD, with every mass set to 25 u, under restraints that keep the channel whole, its back bonds free of anions, the anions apart and the film unpolarised. Then r²SCAN relaxed it for up to about eight steps at one k-point, with the channel's inner planes held, and lined up the two sides by the potentials at their atoms. The insulator's edges are medians over 5 cells of the glass alone, which PET-MAD quenched and r²SCAN relaxed. They are from PBE0 with 1/ε∞ of exact exchange, in one snapshot of PET-MAD's zero-point and 300 K vibrations. The channel's edges are HSE06's at r²SCAN's lattice, with the valence edge raised as spin–orbit coupling raises r²SCAN's. The code is our DFT code, but for the channel's lattice and spin–orbit shift and the glass's ε∞, which are VASP's.", "check_against_measurements": {"summary": "This method failed its check, against internal photoemission from one group on 12 channels and photoemission from seven groups on silicon. Between channels, a change in the insulator's conduction edge over the channel's valence edge was 0.68 eV off (root mean square), where 0.5 was allowed and predicting no change gives 0.70. A change of insulator was 0.69 eV off for electrons, against 0.64, and 0.87 for holes, against 0.92. Without silica, both were about twice as far off as predicting no change. Against internal photoemission, the conduction edges of insulators other than silica lay 0.5 eV too low on silicon, on average, and 0.5 eV too high on germanium. Barriers for holes were 0.7 eV too high on average, and Al₂O₃'s and HfO₂'s on silicon 0.9 to 2.3 eV too high. Nine of the alloy channels weren't compared, SiGe among them. The channel's gap, which the barrier for electrons subtracts, is unchecked, as are the density, the permittivity and the bonds.", "properties": {}}, "caveats": ["The potential feels no long-range field, and it sets where the ions near the interface end up, and so the interface's dipole. Melting eight pairs again in r²SCAN moved their mean barriers by up to 0.7 eV, and the standard errors leave that out.", "A stack has a gap if r²SCAN gives it over 0.3 eV at its one k-point. The others are averaged in, and the mean is unsound if they are the majority.", "By our own rule, a cell is partly crystallised if its cations' strongest Bragg peak is over half a perfect crystal's. Glassy ones have 0.15 to 0.4 of it, and some lie between.", "The hybrid's gaps of these glasses can miss those of real films by about 2 eV either way. Silica's is 9.9 eV against a measured 8.9 (Afanas'ev and Stesmans, 2000)."], "this_stack": {"electron_barrier_ev": 3.617, "hole_barrier_ev": 2.574, "r2scan_gap_at_one_k_point_ev": 0.023}, "mean_of_all_stacks": {"electron_barrier_ev": 4.072, "hole_barrier_ev": 2.12, "percent_with_a_gap": 50.0}, "partly_crystallised": false, "strongest_bragg_peak_of_the_cations": 0.162, "mean_atom_of_the_channel_faces": {"bonds_to_insulator_anions": 1.75, "bonds_to_insulator_cations": 0.312, "bonds_along_the_face": 0.25, "share_with_under_four_bonds": 0.125}, "largest_force_left_ev_angstrom": 0.078, "quench_ps": 13.8, "structure_from_learned_potential": {"lattice_angstrom": [[12.219, 0.0, 0.0], [0.0, 12.219, 0.0], [0.0, 0.0, 34.617]], "sites_fractional": [["In", 0.0762, 0.0642, 0.4336], ["In", 0.2277, 0.2373, 0.4325], ["In", 0.9903, 0.5492, 0.468], ["In", 0.3105, 0.8274, 0.4419], ["In", 0.534, 0.0352, 0.4303], ["In", 0.7014, 0.2019, 0.4211], ["In", 0.527, 0.5056, 0.4395], ["In", 0.747, 0.7385, 0.4275], ["As", 0.1122, 0.4028, 0.4069], ["As", 0.3779, 0.138, 0.3916], ["As", 0.1472, 0.8921, 0.3935], ["As", 0.3816, 0.6373, 0.4047], ["As", 0.625, 0.381, 0.389], ["As", 0.888, 0.12, 0.3962], ["As", 0.631, 0.8771, 0.3897], ["As", 0.905, 0.6245, 0.3987], ["In", 0.0052, 0.2628, 0.356], ["In", 0.2598, 0.0108, 0.3482], ["In", 0.016, 0.7623, 0.3532], ["In", 0.251, 0.5063, 0.3583], ["In", 0.5013, 0.257, 0.3483], ["In", 0.7624, 0.0041, 0.3505], ["In", 0.4967, 0.7451, 0.3525], ["In", 0.763, 0.507, 0.3527], ["As", 0.125, 0.125, 0.3088], ["As", 0.375, 0.375, 0.3088], ["As", 0.125, 0.625, 0.3088], ["As", 0.375, 0.875, 0.3088], ["As", 0.625, 0.125, 0.3088], ["As", 0.875, 0.375, 0.3088], ["As", 0.625, 0.625, 0.3088], ["As", 0.875, 0.875, 0.3088], ["In", 0.0, 0.0, 0.2647], ["In", 0.25, 0.25, 0.2647], ["In", 0.0, 0.5, 0.2647], ["In", 0.25, 0.75, 0.2647], ["In", 0.5, 0.0, 0.2647], ["In", 0.75, 0.25, 0.2647], ["In", 0.5, 0.5, 0.2647], ["In", 0.75, 0.75, 0.2647], ["As", 0.125, 0.375, 0.2206], ["As", 0.375, 0.125, 0.2206], ["As", 0.125, 0.875, 0.2206], ["As", 0.375, 0.625, 0.2206], ["As", 0.625, 0.375, 0.2206], ["As", 0.875, 0.125, 0.2206], ["As", 0.625, 0.875, 0.2206], ["As", 0.875, 0.625, 0.2206], ["In", 0.0, 0.25, 0.1765], ["In", 0.25, 0.0, 0.1765], ["In", 0.0, 0.75, 0.1765], ["In", 0.25, 0.5, 0.1765], ["In", 0.5, 0.25, 0.1765], ["In", 0.75, 0.0, 0.1765], ["In", 0.5, 0.75, 0.1765], ["In", 0.75, 0.5, 0.1765], ["As", 0.125, 0.125, 0.1324], ["As", 0.375, 0.375, 0.1324], ["As", 0.125, 0.625, 0.1324], ["As", 0.375, 0.875, 0.1324], ["As", 0.625, 0.125, 0.1324], ["As", 0.875, 0.375, 0.1324], ["As", 0.625, 0.625, 0.1324], ["As", 0.875, 0.875, 0.1324], ["In", 0.9999, 0.9997, 0.0888], ["In", 0.2508, 0.2471, 0.0884], ["In", 0.0032, 0.5012, 0.0865], ["In", 0.2655, 0.7364, 0.0873], ["In", 0.5027, 0.9905, 0.087], ["In", 0.7526, 0.2488, 0.089], ["In", 0.5008, 0.4979, 0.0886], ["In", 0.7591, 0.7444, 0.0888], ["As", 0.1358, 0.3735, 0.0423], ["As", 0.356, 0.1032, 0.0441], ["As", 0.1333, 0.8701, 0.0498], ["As", 0.3981, 0.6212, 0.0387], ["As", 0.6185, 0.3633, 0.0457], ["As", 0.8667, 0.1179, 0.0448], ["As", 0.6412, 0.8743, 0.0448], ["As", 0.8655, 0.6104, 0.0404], ["In", 0.995, 0.2394, 0.0042], ["In", 0.2108, 0.0038, 0.9962], ["In", 0.987, 0.7636, 0.0105], ["In", 0.3022, 0.4586, 0.9989], ["In", 0.51, 0.2105, 0.0095], ["In", 0.748, 0.9966, 0.9907], ["In", 0.6032, 0.6967, 0.0028], ["In", 0.705, 0.4803, 0.9882], ["O", 0.6559, 0.4167, 0.6801], ["O", 0.4898, 0.5938, 0.6701], ["Si", 0.6721, 0.8852, 0.8792], ["Si", 0.6141, 0.5139, 0.8999], ["Si", 0.1712, 0.7138, 0.5129], ["O", 0.8937, 0.128, 0.6397], ["N", 0.8393, 0.5237, 0.5025], ["O", 0.2342, 0.8818, 0.956], ["O", 0.6918, 0.6154, 0.9166], ["N", 0.964, 0.4597, 0.5767], ["Si", 0.2058, 0.5004, 0.8331], ["N", 0.9438, 0.5925, 0.6373], ["N", 0.4515, 0.1522, 0.9174], ["Si", 0.9172, 0.1693, 0.6844], ["O", 0.6965, 0.1006, 0.6628], ["Si", 0.6374, 0.5132, 0.5717], ["Si", 0.7587, 0.0738, 0.822], ["Si", 0.9473, 0.3872, 0.9361], ["O", 0.6049, 0.657, 0.8278], ["O", 0.409, 0.2831, 0.5409], ["O", 0.9528, 0.8974, 0.4868], ["Si", 0.5405, 0.6636, 0.6316], ["Si", 0.3242, 0.4034, 0.6913], ["Si", 0.0723, 0.8058, 0.7154], ["O", 0.4868, 0.0536, 0.8499], ["N", 0.012, 0.6804, 0.8781], ["Si", 0.7075, 0.5719, 0.8281], ["O", 0.6644, 0.6027, 0.457], ["O", 0.0915, 0.7152, 0.9476], ["Si", 0.856, 0.442, 0.5417], ["Si", 0.5165, 0.3402, 0.5219], ["O", 0.2437, 0.1318, 0.7385], ["O", 0.9452, 0.4423, 0.7765], ["N", 0.0497, 0.3068, 0.9514], ["N", 0.0483, 0.7929, 0.6645], ["Si", 0.2218, 0.6342, 0.6935], ["O", 0.0409, 0.9117, 0.92], ["Si", 0.5485, 0.4742, 0.6602], ["N", 0.8587, 0.0526, 0.9407], ["Si", 0.5606, 0.7272, 0.5577], ["N", 0.1189, 0.9977, 0.5947], ["Si", 0.5946, 0.1732, 0.7614], ["N", 0.6004, 0.0936, 0.978], ["Si", 0.371, 0.0886, 0.7369], ["Si", 0.0296, 0.3604, 0.7989], ["Si", 0.6269, 0.8583, 0.7487], ["Si", 0.9324, 0.2291, 0.867], ["Si", 0.5171, 0.6982, 0.8633], ["Si", 0.253, 0.0728, 0.515], ["O", 0.0009, 0.51, 0.9306], ["O", 0.317, 0.909, 0.8141], ["O", 0.8855, 0.7754, 0.6047], ["O", 0.3121, 0.1778, 0.8576], ["Si", 0.7698, 0.8355, 0.5905], ["N", 0.9578, 0.8585, 0.7387], ["O", 0.7034, 0.7917, 0.9634], ["O", 0.74, 0.5232, 0.7854], ["O", 0.5879, 0.0066, 0.5258], ["Si", 0.7594, 0.7255, 0.9286], ["Si", 0.2576, 0.3797, 0.7711], ["Si", 0.8591, 0.1737, 0.553], ["N", 0.7577, 0.106, 0.5814], ["N", 0.2774, 0.7633, 0.6815], ["N", 0.7746, 0.5005, 0.5766], ["N", 0.2064, 0.7956, 0.8822], ["Si", 0.3172, 0.8567, 0.859], ["N", 0.2157, 0.1582, 0.5525], ["N", 0.2056, 0.3809, 0.5269], ["O", 0.1642, 0.8975, 0.7249], ["Si", 0.9261, 0.7307, 0.6473], ["N", 0.0529, 0.21, 0.6939], ["O", 0.6674, 0.0951, 0.7369], ["Si", 0.7266, 0.6154, 0.4996], ["Si", 0.116, 0.2887, 0.6578], ["N", 0.4472, 0.9228, 0.4638], ["Si", 0.978, 0.9905, 0.9521], ["O", 0.2406, 0.203, 0.9304], ["Si", 0.7533, 0.3316, 0.9258], ["Si", 0.3552, 0.5125, 0.9033], ["O", 0.5783, 0.4035, 0.5568], ["O", 0.8352, 0.4022, 0.6423], ["N", 0.2959, 0.3924, 0.8192], ["O", 0.5773, 0.2882, 0.7387], ["O", 0.9353, 0.9111, 0.9872], ["O", 0.4321, 0.1608, 0.7026], ["Si", 0.9958, 0.6407, 0.9254], ["Si", 0.3988, 0.8106, 0.7953], ["Si", 0.7777, 0.0637, 0.6273], ["N", 0.6732, 0.9108, 0.7061], ["Si", 0.1723, 0.4977, 0.5457], ["O", 0.7693, 0.3027, 0.4618], ["Si", 0.1476, 0.8802, 0.5781], ["Si", 0.8492, 0.8467, 0.5091], ["Si", 0.778, 0.0906, 0.905], ["N", 0.4522, 0.6951, 0.5911], ["O", 0.0445, 0.1805, 0.8884], ["Si", 0.7304, 0.0409, 0.7028], ["O", 0.2972, 0.7226, 0.5306], ["N", 0.2269, 0.7836, 0.6004], ["O", 0.4803, 0.2725, 0.8333], ["N", 0.3488, 0.3455, 0.7362], ["O", 0.7002, 0.203, 0.9184], ["N", 0.1488, 0.0104, 0.4907], ["Si", 0.85, 0.5192, 0.759], ["O", 0.8267, 0.4732, 0.7164], ["N", 0.7126, 0.939, 0.8335], ["N", 0.5175, 0.8412, 0.7713], ["N", 0.1265, 0.6741, 0.7295], ["N", 0.8698, 0.0559, 0.7093], ["O", 0.3915, 0.3097, 0.9737], ["N", 0.8745, 0.3291, 0.8962], ["O", 0.8804, 0.6795, 0.9442], ["Si", 0.0708, 0.5297, 0.6332], ["N", 0.5682, 0.804, 0.8872], ["N", 0.1679, 0.6145, 0.6484], ["N", 0.8323, 0.3747, 0.9654], ["N", 0.8479, 0.0093, 0.787], ["O", 0.2272, 0.5131, 0.7669], ["Si", 0.9367, 0.0042, 0.7488], ["O", 0.0895, 0.4347, 0.8312], ["O", 0.2622, 0.5641, 0.5739], ["N", 0.1581, 0.7844, 0.471], ["Si", 0.8555, 0.7632, 0.7316], ["N", 0.6211, 0.6108, 0.5343], ["O", 0.3297, 0.5335, 0.9478], ["Si", 0.3874, 0.0834, 0.8796], ["O", 0.9859, 0.1541, 0.5621], ["N", 0.6599, 0.0133, 0.9033], ["O", 0.7529, 0.8102, 0.7648], ["N", 0.793, 0.909, 0.547], ["N", 0.1679, 0.6386, 0.817], ["N", 0.4538, 0.3766, 0.6744], ["O", 0.8224, 0.6259, 0.8423], ["O", 0.6704, 0.4776, 0.858], ["N", 0.1309, 0.3042, 0.7674], ["Si", 0.7142, 0.0316, 0.5403], ["O", 0.609, 0.2483, 0.5098], ["O", 0.9067, 0.8096, 0.8217], ["N", 0.7963, 0.8035, 0.8893], ["N", 0.594, 0.5369, 0.6173], ["Si", 0.155, 0.6754, 0.8645], ["Si", 0.4736, 0.9359, 0.5118], ["Si", 0.5824, 0.1064, 0.931], ["Si", 0.5131, 0.1489, 0.8202], ["Si", 0.8109, 0.8857, 0.8053], ["O", 0.3589, 0.9953, 0.5285], ["Si", 0.2885, 0.846, 0.7229], ["O", 0.5994, 0.7599, 0.6589], ["O", 0.3334, 0.9651, 0.887], ["N", 0.0781, 0.0884, 0.9648], ["N", 0.8333, 0.1257, 0.8607], ["Si", 0.3175, 0.6871, 0.5761], ["O", 0.0606, 0.4109, 0.6541], ["N", 0.8285, 0.3057, 0.5376], ["N", 0.7896, 0.1171, 0.5112], ["Si", 0.7416, 0.25, 0.5024], ["N", 0.6508, 0.1575, 0.8069], ["N", 0.7535, 0.923, 0.63], ["O", 0.2396, 0.325, 0.6686], ["O", 0.5053, 0.8151, 0.5285], ["N", 0.0677, 0.4894, 0.5826], ["O", 0.8862, 0.6471, 0.7503], ["Si", 0.8876, 0.731, 0.8598], ["N", 0.116, 0.5869, 0.5117], ["Si", 0.3599, 0.3059, 0.851], ["O", 0.4831, 0.4141, 0.4856], ["Si", 0.1787, 0.7564, 0.645], ["Si", 0.2784, 0.2708, 0.5312], ["N", 0.789, 0.7421, 0.4896], ["O", 0.8294, 0.2665, 0.6963], ["O", 0.2918, 0.187, 0.4892], ["N", 0.3639, 0.3667, 0.8956], ["O", 0.2948, 0.5284, 0.6988], ["Si", 0.1198, 0.1831, 0.7394], ["N", 0.8221, 0.7571, 0.6825], ["N", 0.4844, 0.5727, 0.8892], ["N", 0.6384, 0.4093, 0.9303], ["N", 0.4645, 0.1232, 0.7737], ["Si", 0.1077, 0.1301, 0.583], ["Si", 0.4635, 0.2884, 0.7139], ["N", 0.6604, 0.7587, 0.5878], ["Si", 0.0901, 0.8875, 0.4954], ["N", 0.0964, 0.8181, 0.5389], ["O", 0.3649, 0.957, 0.7252], ["Si", 0.7839, 0.3875, 0.6849], ["Si", 0.1059, 0.1946, 0.9315], ["N", 0.4019, 0.7503, 0.8405], ["N", 0.3117, 0.7503, 0.7608], ["O", 0.1132, 0.221, 0.6181], ["N", 0.2371, 0.557, 0.8771], ["Si", 0.8652, 0.4979, 0.6127], ["O", 0.9627, 0.2668, 0.8226], ["Si", 0.3624, 0.2639, 0.931], ["Si", 0.7073, 0.8335, 0.6662], ["O", 0.0411, 0.0844, 0.7565], ["Si", 0.2077, 0.6513, 0.7709], ["Si", 0.1476, 0.8321, 0.9268]]}, "structure_after_r2scan": {"lattice_angstrom": [[12.219, 0.0, 0.0], [0.0, 12.219, 0.0], [0.0, 0.0, 34.617]], "sites_fractional": [["In", 0.0675, 0.0576, 0.4327], ["In", 0.2291, 0.2362, 0.4318], ["In", 0.9623, 0.5604, 0.4754], ["In", 0.299, 0.8204, 0.4442], ["In", 0.5313, 0.025, 0.4343], ["In", 0.6936, 0.1963, 0.4235], ["In", 0.5129, 0.5011, 0.4422], ["In", 0.7372, 0.7287, 0.4305], ["As", 0.11, 0.3973, 0.406], ["As", 0.3796, 0.1314, 0.3937], ["As", 0.1459, 0.888, 0.3935], ["As", 0.3747, 0.635, 0.4053], ["As", 0.6187, 0.3794, 0.3919], ["As", 0.8848, 0.1251, 0.397], ["As", 0.6309, 0.8725, 0.3918], ["As", 0.899, 0.6176, 0.4021], ["In", 0.007, 0.2615, 0.3554], ["In", 0.2589, 0.01, 0.3488], ["In", 0.0108, 0.7578, 0.3548], ["In", 0.2494, 0.5016, 0.3581], ["In", 0.499, 0.2549, 0.3494], ["In", 0.7614, 0.0022, 0.3521], ["In", 0.4953, 0.7438, 0.3538], ["In", 0.7565, 0.5008, 0.354], ["As", 0.125, 0.125, 0.3088], ["As", 0.375, 0.375, 0.3088], ["As", 0.125, 0.625, 0.3088], ["As", 0.375, 0.875, 0.3088], ["As", 0.625, 0.125, 0.3088], ["As", 0.875, 0.375, 0.3088], ["As", 0.625, 0.625, 0.3088], ["As", 0.875, 0.875, 0.3088], ["In", 0.0, 0.0, 0.2647], ["In", 0.25, 0.25, 0.2647], ["In", 0.0, 0.5, 0.2647], ["In", 0.25, 0.75, 0.2647], ["In", 0.5, 0.0, 0.2647], ["In", 0.75, 0.25, 0.2647], ["In", 0.5, 0.5, 0.2647], ["In", 0.75, 0.75, 0.2647], ["As", 0.125, 0.375, 0.2206], ["As", 0.375, 0.125, 0.2206], ["As", 0.125, 0.875, 0.2206], ["As", 0.375, 0.625, 0.2206], ["As", 0.625, 0.375, 0.2206], ["As", 0.875, 0.125, 0.2206], ["As", 0.625, 0.875, 0.2206], ["As", 0.875, 0.625, 0.2206], ["In", 0.0, 0.25, 0.1765], ["In", 0.25, 0.0, 0.1765], ["In", 0.0, 0.75, 0.1765], ["In", 0.25, 0.5, 0.1765], ["In", 0.5, 0.25, 0.1765], ["In", 0.75, 0.0, 0.1765], ["In", 0.5, 0.75, 0.1765], ["In", 0.75, 0.5, 0.1765], ["As", 0.125, 0.125, 0.1324], ["As", 0.375, 0.375, 0.1324], ["As", 0.125, 0.625, 0.1324], ["As", 0.375, 0.875, 0.1324], ["As", 0.625, 0.125, 0.1324], ["As", 0.875, 0.375, 0.1324], ["As", 0.625, 0.625, 0.1324], ["As", 0.875, 0.875, 0.1324], ["In", 0.9992, 0.9993, 0.0899], ["In", 0.2473, 0.2496, 0.0887], ["In", 0.9969, 0.503, 0.0866], ["In", 0.2595, 0.7428, 0.0878], ["In", 0.4946, 0.0, 0.0886], ["In", 0.7462, 0.2553, 0.0899], ["In", 0.4951, 0.5062, 0.0891], ["In", 0.7519, 0.7469, 0.0881], ["As", 0.1253, 0.372, 0.0429], ["As", 0.3445, 0.101, 0.0444], ["As", 0.1225, 0.8665, 0.0495], ["As", 0.3834, 0.6203, 0.0367], ["As", 0.6073, 0.3674, 0.0467], ["As", 0.865, 0.1235, 0.0481], ["As", 0.6385, 0.892, 0.047], ["As", 0.8522, 0.6063, 0.0394], ["In", 0.9858, 0.2386, 0.0034], ["In", 0.1972, 0.0006, 0.9958], ["In", 0.9763, 0.7588, 0.0096], ["In", 0.2806, 0.4506, 0.9976], ["In", 0.4952, 0.2151, 0.0106], ["In", 0.7429, 0.0219, 0.9956], ["In", 0.5413, 0.7469, 0.0052], ["In", 0.7178, 0.4627, 0.9914], ["O", 0.6269, 0.3965, 0.6802], ["O", 0.4603, 0.5769, 0.6753], ["Si", 0.6495, 0.8719, 0.8832], ["Si", 0.5921, 0.4965, 0.9042], ["Si", 0.1524, 0.7116, 0.5159], ["O", 0.866, 0.1223, 0.6429], ["N", 0.8154, 0.5205, 0.5085], ["O", 0.2132, 0.8676, 0.9594], ["O", 0.6684, 0.5977, 0.9205], ["N", 0.9403, 0.45, 0.5807], ["Si", 0.1821, 0.4907, 0.8308], ["N", 0.9203, 0.5834, 0.6411], ["N", 0.4347, 0.1397, 0.9208], ["Si", 0.8889, 0.1585, 0.6878], ["O", 0.6684, 0.0912, 0.6652], ["Si", 0.6112, 0.5059, 0.575], ["Si", 0.7349, 0.0585, 0.8239], ["Si", 0.9372, 0.3737, 0.9353], ["O", 0.5876, 0.6454, 0.8341], ["O", 0.3858, 0.2791, 0.5431], ["O", 0.9379, 0.8915, 0.4872], ["Si", 0.5043, 0.6477, 0.6367], ["Si", 0.2964, 0.389, 0.6956], ["Si", 0.0464, 0.7924, 0.7185], ["O", 0.4688, 0.04, 0.8535], ["N", 0.9889, 0.6729, 0.8817], ["Si", 0.6861, 0.5561, 0.8335], ["O", 0.6448, 0.6024, 0.4615], ["O", 0.0653, 0.7072, 0.9515], ["Si", 0.8305, 0.4348, 0.5465], ["Si", 0.4936, 0.3338, 0.5234], ["O", 0.2166, 0.1185, 0.7423], ["O", 0.9179, 0.4296, 0.7771], ["N", 0.0455, 0.3015, 0.95], ["N", 0.0249, 0.7811, 0.6679], ["Si", 0.1957, 0.6208, 0.697], ["O", 0.0223, 0.9034, 0.9226], ["Si", 0.5198, 0.4582, 0.6625], ["N", 0.8446, 0.0513, 0.9428], ["Si", 0.54, 0.7248, 0.5622], ["N", 0.0983, 0.993, 0.5983], ["Si", 0.5696, 0.1549, 0.7633], ["N", 0.5884, 0.0983, 0.9811], ["Si", 0.3439, 0.0752, 0.7403], ["Si", 0.0042, 0.3505, 0.7997], ["Si", 0.5982, 0.8469, 0.7487], ["Si", 0.9135, 0.2142, 0.8673], ["Si", 0.4971, 0.6857, 0.8685], ["Si", 0.2332, 0.0699, 0.5164], ["O", 0.9796, 0.5009, 0.9334], ["O", 0.295, 0.8958, 0.8181], ["O", 0.8689, 0.7692, 0.6069], ["O", 0.2921, 0.1609, 0.8615], ["Si", 0.7553, 0.8324, 0.5919], ["N", 0.9304, 0.8452, 0.7411], ["O", 0.6759, 0.7588, 0.9705], ["O", 0.7169, 0.5121, 0.7904], ["O", 0.5695, 0.9991, 0.5285], ["Si", 0.7314, 0.7089, 0.9323], ["Si", 0.2341, 0.3601, 0.775], ["Si", 0.8359, 0.1679, 0.5558], ["N", 0.7344, 0.0989, 0.5841], ["N", 0.2532, 0.7491, 0.6852], ["N", 0.7478, 0.4901, 0.5822], ["N", 0.1861, 0.7816, 0.8858], ["Si", 0.2971, 0.8431, 0.8627], ["N", 0.1927, 0.1531, 0.5544], ["N", 0.182, 0.3778, 0.5305], ["O", 0.1391, 0.8822, 0.7292], ["Si", 0.9033, 0.7217, 0.6496], ["N", 0.0254, 0.1976, 0.6967], ["O", 0.6343, 0.0674, 0.7397], ["Si", 0.7052, 0.613, 0.5044], ["Si", 0.0884, 0.2776, 0.661], ["N", 0.4343, 0.9154, 0.4666], ["Si", 0.9615, 0.9844, 0.9541], ["O", 0.2269, 0.1849, 0.9331], ["Si", 0.7411, 0.3166, 0.9276], ["Si", 0.3316, 0.4998, 0.9035], ["O", 0.5564, 0.3968, 0.5581], ["O", 0.8143, 0.3924, 0.6471], ["N", 0.2683, 0.3701, 0.8227], ["O", 0.5539, 0.2689, 0.7398], ["O", 0.9197, 0.9087, 0.9902], ["O", 0.4039, 0.1457, 0.7055], ["Si", 0.9709, 0.6313, 0.9282], ["Si", 0.3769, 0.7979, 0.7988], ["Si", 0.7521, 0.0563, 0.6298], ["N", 0.6458, 0.8947, 0.7059], ["Si", 0.1487, 0.4942, 0.5497], ["O", 0.7519, 0.2991, 0.4656], ["Si", 0.1244, 0.8755, 0.5812], ["Si", 0.8355, 0.8433, 0.5111], ["Si", 0.7608, 0.0775, 0.9064], ["N", 0.4284, 0.6909, 0.5959], ["O", 0.0272, 0.168, 0.889], ["Si", 0.7022, 0.0255, 0.704], ["O", 0.2769, 0.7172, 0.5345], ["N", 0.2009, 0.7767, 0.6038], ["O", 0.4585, 0.2578, 0.837], ["N", 0.3262, 0.3313, 0.7402], ["O", 0.6833, 0.192, 0.9191], ["N", 0.1311, 0.0086, 0.4909], ["Si", 0.8214, 0.5082, 0.7615], ["O", 0.7856, 0.4627, 0.7202], ["N", 0.6882, 0.925, 0.8374], ["N", 0.4949, 0.8284, 0.7748], ["N", 0.1019, 0.6606, 0.7331], ["N", 0.8406, 0.044, 0.7121], ["O", 0.3732, 0.3037, 0.9752], ["N", 0.8591, 0.3155, 0.8971], ["O", 0.855, 0.6655, 0.9474], ["Si", 0.0463, 0.5188, 0.6366], ["N", 0.5479, 0.7894, 0.8944], ["N", 0.1454, 0.6026, 0.6516], ["N", 0.8283, 0.3498, 0.9671], ["N", 0.8212, 0.9927, 0.7894], ["O", 0.2078, 0.5014, 0.7773], ["Si", 0.909, 0.9906, 0.7509], ["O", 0.0632, 0.4269, 0.8315], ["O", 0.24, 0.5587, 0.5781], ["N", 0.1454, 0.78, 0.4735], ["Si", 0.8275, 0.7512, 0.7327], ["N", 0.598, 0.6068, 0.5389], ["O", 0.2999, 0.5275, 0.9475], ["Si", 0.3696, 0.0687, 0.8832], ["O", 0.9626, 0.1467, 0.565], ["N", 0.6425, 0.0005, 0.908], ["O", 0.7242, 0.7985, 0.766], ["N", 0.7807, 0.9073, 0.5491], ["N", 0.1341, 0.6362, 0.8191], ["N", 0.4247, 0.363, 0.6777], ["O", 0.8008, 0.6062, 0.8496], ["O", 0.6468, 0.4591, 0.8623], ["N", 0.105, 0.2927, 0.769], ["Si", 0.6952, 0.025, 0.5425], ["O", 0.5861, 0.2421, 0.5115], ["O", 0.8742, 0.7908, 0.824], ["N", 0.7714, 0.7899, 0.894], ["N", 0.56, 0.5254, 0.6203], ["Si", 0.1315, 0.6636, 0.8665], ["Si", 0.4541, 0.9308, 0.5146], ["Si", 0.5676, 0.0994, 0.9337], ["Si", 0.4904, 0.135, 0.8229], ["Si", 0.7812, 0.8697, 0.8073], ["O", 0.3397, 0.9937, 0.53], ["Si", 0.2639, 0.8324, 0.7264], ["O", 0.5738, 0.743, 0.66], ["O", 0.3152, 0.9508, 0.8912], ["N", 0.0614, 0.0822, 0.9662], ["N", 0.8137, 0.1111, 0.862], ["Si", 0.2942, 0.6818, 0.5798], ["O", 0.036, 0.4009, 0.658], ["N", 0.8035, 0.2993, 0.5415], ["N", 0.7687, 0.1124, 0.5139], ["Si", 0.7194, 0.2446, 0.5053], ["N", 0.6275, 0.1428, 0.8087], ["N", 0.7336, 0.9155, 0.6324], ["O", 0.2115, 0.3094, 0.6741], ["O", 0.4795, 0.8117, 0.534], ["N", 0.0448, 0.4823, 0.5864], ["O", 0.8574, 0.6354, 0.7522], ["Si", 0.862, 0.7176, 0.8635], ["N", 0.0933, 0.586, 0.5166], ["Si", 0.3368, 0.2896, 0.8538], ["O", 0.4594, 0.4075, 0.487], ["Si", 0.1547, 0.7449, 0.6482], ["Si", 0.255, 0.2668, 0.5335], ["N", 0.7765, 0.7351, 0.4935], ["O", 0.8019, 0.2553, 0.7012], ["O", 0.2695, 0.1857, 0.4913], ["N", 0.3428, 0.3534, 0.898], ["O", 0.261, 0.5114, 0.7058], ["Si", 0.0924, 0.1697, 0.7417], ["N", 0.7964, 0.7453, 0.6836], ["N", 0.4636, 0.5576, 0.8933], ["N", 0.6295, 0.3974, 0.9364], ["N", 0.4384, 0.1096, 0.777], ["Si", 0.0853, 0.1242, 0.5851], ["Si", 0.4379, 0.2724, 0.7163], ["N", 0.645, 0.7596, 0.589], ["Si", 0.0748, 0.8845, 0.4962], ["N", 0.0785, 0.8184, 0.5405], ["O", 0.3387, 0.9441, 0.7286], ["Si", 0.7552, 0.3741, 0.6879], ["Si", 0.0916, 0.1835, 0.9313], ["N", 0.3843, 0.7395, 0.8446], ["N", 0.2878, 0.7386, 0.7646], ["O", 0.0881, 0.2148, 0.6205], ["N", 0.2183, 0.5448, 0.8754], ["Si", 0.8415, 0.488, 0.6171], ["O", 0.94, 0.2544, 0.8233], ["Si", 0.3452, 0.2518, 0.9329], ["Si", 0.6814, 0.8197, 0.6656], ["O", 0.0128, 0.0719, 0.7589], ["Si", 0.1809, 0.6453, 0.7745], ["Si", 0.1269, 0.8212, 0.9292]]}, "definitions": "The barrier for holes is the channel's valence edge less the insulator's, and that for electrons is the insulator's conduction edge less the channel's. By our own rule, the glass's valence edge passes over one filled level for every 20 anions, which in oxides usually puts it 0.2 to 0.7 eV under the highest, and with nitrogen can put it further. Its conduction edge passes over up to as many empty levels that are spread over fewer than ten atoms.", "run_times": ["r²SCAN and HSE06 on the channel's crystal in our DFT code (8 atoms): 52 s on 16 vCPUs (AMD EPYC).", "melt, quench and vibrations of the glass with PET-MAD, 6 runs (125 atoms): 1,807 to 3,124 s each on 4 vCPUs (AMD EPYC).", "r²SCAN relaxation of the glass in our DFT code, 5 runs (125 atoms): 89 to 434 s each on 16 vCPUs (AMD EPYC).", "levels of the glass in our DFT code, once with HSE06 and twice with dielectric-dependent PBE0, 5 runs (125 atoms): 281 to 481 s each on 16 vCPUs (AMD EPYC, Intel Xeon).", "r²SCAN relaxation of the glass in our DFT code, with no result: 279 s on 16 vCPUs (AMD EPYC).", "melt and quench of the insulator on the channel with PET-MAD, 10 runs (285 atoms): 1,287 to 1,804 s each on 16 vCPUs (AMD EPYC).", "r²SCAN relaxation of the stack in our DFT code, 10 runs (285 atoms): 273 to 1,124 s each on 16 vCPUs (AMD EPYC, Intel Xeon)."]}